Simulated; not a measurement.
{"formula": "Ra2PoO", "space_group": "P4/nmm", "property": "relaxed structure and formation energy", "method": {"name": "r²SCAN+rVV10", "program": "our DFT code", "known_error": "On compounds with a large volume per atom in our tests, it missed measured formation enthalpies by 0.06 eV per atom and volumes by 1.7% on average."}, "notes": ["A learned potential took the relaxation's first steps, and DFT finished it. No distortion of lower symmetry was looked for, except any that an order of spins or orbitals brings, so the crystal may be unstable against one.", "The values with spin–orbit coupling rest on a further run, with no atom moved. All the others leave it out. In our tests on six compounds, our DFT code and VASP differed by 0.01 eV per atom on average in the coupling's effect on the formation energy.", "The hull is built from a list of measured and predicted phases of these elements, in the same method. Most of those were relaxed by a learned potential and then loosely by DFT, which in a few left the potential's cell as it was.", "Without spin–orbit coupling, which lowers free atoms of Tl, Pb, Bi and Po, the cohesive energy is too high.", "The density takes Po's mass number as 209.", "A label such as Ra1 counts that element's sites, in the structure's order.", "The formation energy is relative to bcc Ra, simple cubic Po and O₂ molecules.", "Our list of phases has no other structure of this formula, so none was compared.", "Nearly all the compounds of Po and Ra from which the hull is built are copies of like elements' compounds, so a missing competing phase is likelier than usual.", "Polonium and radium have no stable isotopes, so this crystal is radioactive.", "Without spin–orbit coupling, the gap in r²SCAN+rVV10 of a compound of Pb, Bi or Po can be far wider than the real one, as it is in PbTe and Bi₂Te₃.", "With spin–orbit coupling a gap in r²SCAN+rVV10 is usually too narrow, so it needn't be nearer the real one than the gap without."], "structure": {"origin_choice": 2, "cell": {"a": 5.239, "c": 10.386}, "sites": [["Ra", "2a", 0.75, 0.25, 0], ["Ra", "2c", 0.25, 0.25, 0.3315], ["Po", "2c", 0.25, 0.25, 0.704], ["O", "2c", 0.25, 0.25, 0.0891]], "relaxed_in": "r²SCAN+rVV10", "before_relaxation": {"source": "a guess, made by putting other elements into another crystal's structure, with its cell estimated from like compounds, by learned potentials and a fit to DFT's volumes", "space_group": "P4/nmm", "origin_choice": 2, "cell": {"a": 5.291, "c": 10.655}, "sites": [["Ra", "2a", 0.75, 0.25, 0], ["Ra", "2c", 0.25, 0.25, 0.3379], ["Po", "2c", 0.25, 0.25, 0.7121], ["O", "2c", 0.25, 0.25, 0.0925]]}}, "values": {"formation_energy_eV_per_atom": -2.242, "energy_above_hull_meV_per_atom": 0, "cohesive_energy_eV_per_atom": 4.4, "band_gap_eV": 2.1, "gap_is_direct": true, "least_direct_gap_eV": 2.1, "density_g_per_cm3": 7.89, "volume_Å3_per_atom": 35.64, "magnetic_order": "none", "formation_energy_with_spin_orbit_eV_per_atom": -2.199, "band_gap_with_spin_orbit_eV": 1.52, "least_direct_gap_with_spin_orbit_eV": 1.52, "dimensions_of_bonding": 3, "is_polar": false, "nearest_neighbours_Å": {"Ra–O": 2.52, "Ra–Po": 3.72}, "neighbours": {"Ra1": "4 O at 2.78 Å, 4 Ra at 3.70 Å and 4 Po at 4.04 Å", "Ra2": "1 O at 2.52 Å and 5 Po (4 at 3.72 and 1 at 3.87 Å)", "Po": "9 Ra (4 at 3.72, 1 at 3.87 and 4 at 4.04 Å)", "O": "5 Ra (1 at 2.52 and 4 at 2.78 Å) [ORa₅ square pyramid]"}, "lowest_mixture_of_other_formulas": [{"formula": "RaO", "space_group": "P6_3/mmc", "share_of_atoms": 0.5, "formation_energy_eV_per_atom": -2.607, "structure_is_by_analogy": true}, {"formula": "RaPo", "space_group": "Fm-3m", "share_of_atoms": 0.5, "formation_energy_eV_per_atom": -1.755, "structure_is_by_analogy": true}], "energy_above_that_mixture_meV_per_atom": -61}, "notes_on_the_results": {"notes": ["Through its 4 O, Ra1 shares edges with 4 Ra, and corners with 8 Ra (Ra–O–Ra 109 to 141°). Through its 1 O, Ra2 shares corners with 4 Ra (Ra–O–Ra 109°). That count leaves out Po.", "The relaxed crystal is itself among the listed phases, one built by analogy with a form of Ba₂OTe.", "No moments survive from a start with parallel spins.", "The band gap is direct, at Γ."]}, "run_times": {"relaxation_and_ground_state": ["The learned potential PET-MAD, first guess at the structure, which DFT may not use (8 atoms): 9 s on 4 vCPUs (AMD EPYC).", "Our DFT code, r²SCAN+rVV10 single point, 2 runs (8 atoms): 23 s (32 k-points) and 47 s (36 k-points, spin-polarised) on 4 vCPUs (Intel Xeon).", "Our DFT code, r²SCAN+rVV10 relaxation (8 atoms, 36 k-points, 11 steps): 2.5 min on 4 vCPUs (Intel Xeon).", "Our DFT code, r²SCAN+rVV10 relaxation (8 atoms, 128 k-points, 6 steps): 51 s on 16 vCPUs (Intel Xeon).", "Our DFT code, r²SCAN+rVV10 single point with band energies, 2 runs (8 atoms, 36 k-points): 20 s (bands at 3 k-points) and 41 s (bands at 43 k-points) on 4 vCPUs (Intel Xeon).", "Our DFT code, r²SCAN+rVV10+SOC single point with band energies, 2 runs (8 atoms, 32 k-points): 40 s (bands at 11 k-points) and 4.8 min (with a search for the band edges over many further k-points) on 16 vCPUs (Intel Xeon).", "Together these used 2.0 vCPU-hours."]}}